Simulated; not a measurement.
{"formula": "Mg4Ni", "space_group": "Ibam", "property": "orbital make-up of the electronic states", "method": {"name": "r²SCAN, with Löwdin's projections of the states", "program": "our DFT code", "known_error": "In our tests on 61 crystals, our DFT code and VASP agreed within 0.05 eV on a centre and 1 point on a share nine times in ten, but another choice of orbitals often changes a share by 10 to 60% of itself, and typically moves a centre by 0.1 eV, or by 0.3 for an early metal's d and 0.7 for a metal's p."}, "notes": ["Our DFT code projects the states on free atoms' orbitals, made orthogonal by Löwdin's method, and our own script averages over energy, so counts and shares are approximate.", "A shell's centre is the mean energy of the middle 80% of its filled states, over all its element's atoms, and its marks are the means around their 10% and 90% points. Its count includes its share of the bonds, so a formally empty shell has one too.", "Energies are from the Fermi level, and states are counted down to −12 eV. A shell may have gaps between its marks, so its centre is a mean and needn't be a level. Weight in a distant band can pull a mark far out, and the centre too.", "Densities of states are of both spins, and are converged to about 5%, except beside narrow peaks and in dips. Those at the Fermi level are averaged over about 0.1 eV, so beside a steep edge they take in its tail."], "caution": "Some of these results are doubtful; see the notes after them.", "structure": {"cell": {"a": 5.997, "b": 12.497, "c": 5.206}, "sites": [["Mg", "8j", 0.1491, 0.172, 0], ["Mg", "8j", 0.1711, 0.4191, 0], ["Ni", "4a", 0, 0, 0.25]], "relaxed_in": "r²SCAN", "starting_structure": "a calculated one from the Alexandria database"}, "values": {"filled_shells": {"Ni 3d": {"electrons_per_atom": 9.2, "centre_eV": -1.65, "lower_mark_eV": -2.6, "upper_mark_eV": -0.8}}, "states_at_the_fermi_level_per_eV_per_atom": 0.35, "mean_states_per_eV_per_atom_in_ranges_from_the_fermi_level": {"−1.5 to 0 eV": 0.84, "−0.3 to 0 eV": 0.32, "0 to 0.3 eV": 0.38, "0 to 1.5 eV": 0.39}, "shares_at_the_fermi_level_percent": {"Ni 3d": 20, "the rest": 80}, "states_at_the_fermi_level_per_eV_per_atom_of_its_element": {"Ni 3d": 0.35}}, "ground_state": {"method": "r²SCAN", "program": "our DFT code", "energy_above_hull_meV_per_atom": 21, "magnetic_order": "none"}, "notes_on_the_results": {"notes": ["Within 1.5 eV of the Fermi level the density of states, per eV and atom and averaged over about 0.1 eV, is highest (1.96) at the lower end of that range. Within 1.5 eV of the Fermi level it is lowest (0.31) at −0.15 eV.", "The rest of the states lies in shells that aren't named, such as most elements' outer s, or in no orbital, as between the atoms. At the Fermi level it is so large that the named shells are a poor description. Most metals' empty p shells aren't projected on, so their neighbours' counts and shares take in part of that weight."]}, "run_times": {"this_property": ["Our DFT code, r²SCAN single point with density of states (10 atoms, 8×8×8 k-mesh, 14×14×14 k-mesh for the density of states): 27 s on 16 vCPUs (AMD EPYC)."]}}